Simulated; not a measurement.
{"series": "Responses to fields and strains: AlN with n Mg on cation sites and n Zr on cation sites, in a cell of 48 formula units, as a film at 0% strain", "what_changes": "the number n", "about": "These values are gathered from the members' own records, and the series may have further members that aren't given here. A pair of members is compared in the methods that have both. The methods disagree on it if two put it in opposite orders, each by more than any stated margin, and it's otherwise too close to tell if one is within that margin. Signs are counted likewise. A percentage is null where the mean size is within the margin. Agreement between methods doesn't show that they're right.", "quantities": [{"quantity": "the wurtzite phase's static permittivity along c", "methods_and_checks": ["DFT, for one domain at 0 K, from structures that the learned potential PET-MAD proposed. Each functional has its own relaxations. Against measurements, the static permittivity of stress-free cells in r²SCAN+rVV10 had errors of −35 to +15% (9 values) in AlN and its alloys."], "members": [{"member": "n = 0 (Al48N48)", "r²SCAN+rVV10": 9.15, "r²SCAN": 9.17, "PBEsol": 9.8, "LDA": 9.53}, {"member": "n = 4 (Al40Mg4Zr4N48)", "r²SCAN+rVV10": 11.14, "r²SCAN": 11.17, "PBEsol": 11.98, "LDA": 11.68}, {"member": "n = 8 (Al32Mg8Zr8N48)", "r²SCAN+rVV10": 12.79, "r²SCAN": 12.78, "PBEsol": 13.75, "LDA": 13.54}], "agreement": {"margin": 0.05, "all methods": {"on_each_member's_sign": {"agree": 3, "disagree": 0}, "on_each_pair's_order": {"agree": 3, "disagree": 0}}, "r²SCAN against r²SCAN+rVV10": {"on_each_member's_sign": {"agree": 3, "disagree": 0}, "on_each_pair's_order": {"agree": 3, "disagree": 0}, "mean_difference": 0.0133, "mean_absolute_difference_as_percent_of_the_mean_size": 0.2, "mean_absolute_difference_in_changes_between_members_as_percent_of_their_mean_size": 1.1}, "PBEsol against r²SCAN+rVV10": {"on_each_member's_sign": {"agree": 3, "disagree": 0}, "on_each_pair's_order": {"agree": 3, "disagree": 0}, "mean_difference": 0.817, "mean_absolute_difference_as_percent_of_the_mean_size": 7.4, "mean_absolute_difference_in_changes_between_members_as_percent_of_their_mean_size": 8.5}, "LDA against r²SCAN+rVV10": {"on_each_member's_sign": {"agree": 3, "disagree": 0}, "on_each_pair's_order": {"agree": 3, "disagree": 0}, "mean_difference": 0.557, "mean_absolute_difference_as_percent_of_the_mean_size": 5.0, "mean_absolute_difference_in_changes_between_members_as_percent_of_their_mean_size": 10.2}}}, {"quantity": "the wurtzite phase's e33, in C/m²", "methods_and_checks": ["DFT, for one domain at 0 K, from structures that the learned potential PET-MAD proposed. Each functional has its own relaxations. Against measurements, the constants e of stress-free cells in r²SCAN+rVV10 had errors of −13 to +24% (14 values) in AlN and its alloys."], "members": [{"member": "n = 0 (Al48N48)", "r²SCAN+rVV10": 1.51, "r²SCAN": 1.47, "PBEsol": 1.59, "LDA": 1.65}, {"member": "n = 4 (Al40Mg4Zr4N48)", "r²SCAN+rVV10": 1.92, "r²SCAN": 1.86, "PBEsol": 2.01, "LDA": 2.1}, {"member": "n = 8 (Al32Mg8Zr8N48)", "r²SCAN+rVV10": 2.37, "r²SCAN": 2.29, "PBEsol": 2.49, "LDA": 2.62}], "agreement": {"margin": 0.015, "all methods": {"on_each_member's_sign": {"agree": 3, "disagree": 0}, "on_each_pair's_order": {"agree": 3, "disagree": 0}}, "r²SCAN against r²SCAN+rVV10": {"on_each_member's_sign": {"agree": 3, "disagree": 0}, "on_each_pair's_order": {"agree": 3, "disagree": 0}, "mean_difference": -0.06, "mean_absolute_difference_as_percent_of_the_mean_size": 3.1, "mean_absolute_difference_in_changes_between_members_as_percent_of_their_mean_size": 4.7}, "PBEsol against r²SCAN+rVV10": {"on_each_member's_sign": {"agree": 3, "disagree": 0}, "on_each_pair's_order": {"agree": 3, "disagree": 0}, "mean_difference": 0.0967, "mean_absolute_difference_as_percent_of_the_mean_size": 5.0, "mean_absolute_difference_in_changes_between_members_as_percent_of_their_mean_size": 4.7}, "LDA against r²SCAN+rVV10": {"on_each_member's_sign": {"agree": 3, "disagree": 0}, "on_each_pair's_order": {"agree": 3, "disagree": 0}, "mean_difference": 0.19, "mean_absolute_difference_as_percent_of_the_mean_size": 9.8, "mean_absolute_difference_in_changes_between_members_as_percent_of_their_mean_size": 12.8}}}, {"quantity": "the wurtzite phase's d33 with its plane clamped, in pm/V", "methods_and_checks": ["DFT, for one domain at 0 K, from structures that the learned potential PET-MAD proposed. Each functional has its own relaxations. Against measurements, the constants d of stress-free cells in r²SCAN+rVV10 had errors of −22 to +28% (9 values) in AlN and its alloys."], "members": [{"member": "n = 0 (Al48N48)", "r²SCAN+rVV10": 3.93, "r²SCAN": 3.82, "PBEsol": 4.48, "LDA": 4.44}, {"member": "n = 4 (Al40Mg4Zr4N48)", "r²SCAN+rVV10": 6.31, "r²SCAN": 6.11, "PBEsol": 7.27, "LDA": 7.28}, {"member": "n = 8 (Al32Mg8Zr8N48)", "r²SCAN+rVV10": 10.17, "r²SCAN": 9.78, "PBEsol": 11.97, "LDA": 12.12}], "agreement": {"margin": 0.05, "all methods": {"on_each_member's_sign": {"agree": 3, "disagree": 0}, "on_each_pair's_order": {"agree": 3, "disagree": 0}}, "r²SCAN against r²SCAN+rVV10": {"on_each_member's_sign": {"agree": 3, "disagree": 0}, "on_each_pair's_order": {"agree": 3, "disagree": 0}, "mean_difference": -0.233, "mean_absolute_difference_as_percent_of_the_mean_size": 3.4, "mean_absolute_difference_in_changes_between_members_as_percent_of_their_mean_size": 4.5}, "PBEsol against r²SCAN+rVV10": {"on_each_member's_sign": {"agree": 3, "disagree": 0}, "on_each_pair's_order": {"agree": 3, "disagree": 0}, "mean_difference": 1.1, "mean_absolute_difference_as_percent_of_the_mean_size": 16.2, "mean_absolute_difference_in_changes_between_members_as_percent_of_their_mean_size": 20.0}, "LDA against r²SCAN+rVV10": {"on_each_member's_sign": {"agree": 3, "disagree": 0}, "on_each_pair's_order": {"agree": 3, "disagree": 0}, "mean_difference": 1.14, "mean_absolute_difference_as_percent_of_the_mean_size": 16.8, "mean_absolute_difference_in_changes_between_members_as_percent_of_their_mean_size": 23.1}}}, {"quantity": "the wurtzite phase's thickness coupling kt², in %", "methods_and_checks": ["DFT, for one domain at 0 K, from structures that the learned potential PET-MAD proposed. Each functional has its own relaxations. Against measurements, the coupling of stress-free cells in r²SCAN+rVV10 had errors of −4 to +94% (7 values) in AlN and its alloys."], "members": [{"member": "n = 0 (Al48N48)", "r²SCAN+rVV10": 6.8, "r²SCAN": 6.5, "PBEsol": 7.6, "LDA": 8.0}, {"member": "n = 4 (Al40Mg4Zr4N48)", "r²SCAN+rVV10": 10.9, "r²SCAN": 10.3, "PBEsol": 12.1, "LDA": 12.9}, {"member": "n = 8 (Al32Mg8Zr8N48)", "r²SCAN+rVV10": 17.5, "r²SCAN": 16.5, "PBEsol": 19.7, "LDA": 20.9}], "agreement": {"margin": 0.15, "all methods": {"on_each_member's_sign": {"agree": 3, "disagree": 0}, "on_each_pair's_order": {"agree": 3, "disagree": 0}}, "r²SCAN against r²SCAN+rVV10": {"on_each_member's_sign": {"agree": 3, "disagree": 0}, "on_each_pair's_order": {"agree": 3, "disagree": 0}, "mean_difference": -0.633, "mean_absolute_difference_as_percent_of_the_mean_size": 5.4, "mean_absolute_difference_in_changes_between_members_as_percent_of_their_mean_size": 6.5}, "PBEsol against r²SCAN+rVV10": {"on_each_member's_sign": {"agree": 3, "disagree": 0}, "on_each_pair's_order": {"agree": 3, "disagree": 0}, "mean_difference": 1.4, "mean_absolute_difference_as_percent_of_the_mean_size": 11.9, "mean_absolute_difference_in_changes_between_members_as_percent_of_their_mean_size": 13.1}, "LDA against r²SCAN+rVV10": {"on_each_member's_sign": {"agree": 3, "disagree": 0}, "on_each_pair's_order": {"agree": 3, "disagree": 0}, "mean_difference": 2.2, "mean_absolute_difference_as_percent_of_the_mean_size": 18.7, "mean_absolute_difference_in_changes_between_members_as_percent_of_their_mean_size": 20.6}}}, {"quantity": "the wurtzite phase's C33, in GPa", "methods_and_checks": ["DFT, for one domain at 0 K, from structures that the learned potential PET-MAD proposed. Each functional has its own relaxations. Against measurements, the stiffness of stress-free cells in r²SCAN+rVV10 had errors of −16 to +14% (19 values) in AlN and its alloys."], "members": [{"member": "n = 0 (Al48N48)", "r²SCAN+rVV10": 384.0, "r²SCAN": 384.0, "PBEsol": 354.0, "LDA": 371.0}, {"member": "n = 4 (Al40Mg4Zr4N48)", "r²SCAN+rVV10": 304.0, "r²SCAN": 304.0, "PBEsol": 277.0, "LDA": 288.0}, {"member": "n = 8 (Al32Mg8Zr8N48)", "r²SCAN+rVV10": 233.0, "r²SCAN": 234.0, "PBEsol": 208.0, "LDA": 216.0}], "agreement": {"margin": 1.5, "all methods": {"on_each_member's_sign": {"agree": 3, "disagree": 0}, "on_each_pair's_order": {"agree": 3, "disagree": 0}}, "r²SCAN against r²SCAN+rVV10": {"on_each_member's_sign": {"agree": 3, "disagree": 0}, "on_each_pair's_order": {"agree": 3, "disagree": 0}, "mean_difference": 0.333, "mean_absolute_difference_as_percent_of_the_mean_size": 0.1, "mean_absolute_difference_in_changes_between_members_as_percent_of_their_mean_size": 0.7}, "PBEsol against r²SCAN+rVV10": {"on_each_member's_sign": {"agree": 3, "disagree": 0}, "on_each_pair's_order": {"agree": 3, "disagree": 0}, "mean_difference": -27.3, "mean_absolute_difference_as_percent_of_the_mean_size": 8.9, "mean_absolute_difference_in_changes_between_members_as_percent_of_their_mean_size": 3.3}, "LDA against r²SCAN+rVV10": {"on_each_member's_sign": {"agree": 3, "disagree": 0}, "on_each_pair's_order": {"agree": 3, "disagree": 0}, "mean_difference": -15.3, "mean_absolute_difference_as_percent_of_the_mean_size": 5.0, "mean_absolute_difference_in_changes_between_members_as_percent_of_their_mean_size": 2.6}}}]}